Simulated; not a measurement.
{"formula": "LiNb3O8", "space_group": "Cmcm", "property": "point defect", "of": {"defect": "Nb on Li's site"}, "method": {"name": "HSE06 supercell at one k-point, with the atoms held where r²SCAN left them after a search in PBEsol, and corrected for its size, with a higher spin's energy counted from its closed shell's by a second code", "program": "VASP 6.6.1, with our DFT code for the band gap and the permittivities, our DFT code for the energy of a higher spin against its closed shell, and pydefect 0.10.1 for the correction", "known_error": "This sort of defect wasn't checked systematically, but donors' levels deeper than 0.1 eV were 0.3 eV from measured ones on average, and anion vacancies' 0.5 eV. None of those checks against measurement had a state whose energy was counted from its closed shell's by a second code, as one is here."}, "notes": ["Charges from +4 to +2 were calculated, in a supercell of 72 atoms whose images lie 9.6 Å apart. There, at one mean-value k-point, away from Γ, VASP relaxed twelve defect structures with PBEsol, and then, with r²SCAN, the best at each charge that the defect held. A relaxation stops, often at its first step in the second functional, once it is predicted to gain under 4 meV more in the first or 8 meV in the second, and that gain is counted. One that runs out of steps may have up to 50 meV left. The size correction (after Kumagai and Oba) uses a static permittivity of 7 to 22 by axis.", "Where Nb has a partly filled d or f shell, its levels are less sure, since its structures and spins come from semilocal functionals, and a hybrid too can misplace such a shell.", "The remaining notes are on the crystal's structure and ground state.", "In a wide-gap oxide of Ti, V, Nb, Ta, Mo or W, the gap in r²SCAN is typically 0 to 15% below the measured edge of absorption, by our tests."], "caution": "Some of these results are doubtful; see the notes after them.", "values": {"host_band_gap_eV": 4.15, "stable_charges": null, "transition_levels": [{"charges": "+4/+3", "above_valence_band_eV": null, "below_conduction_band_eV": null}, {"charges": "+3/+2", "above_valence_band_eV": 3.1, "below_conduction_band_eV": 1.05}, {"charges": "+2/+1", "above_valence_band_eV": null, "below_conduction_band_eV": null}, {"charges": "+1/0", "above_valence_band_eV": null, "below_conduction_band_eV": null}]}, "structure": {"cell": {"a": 3.804, "b": 20.675, "c": 8.832}, "sites": [["Li", "4c", 0, 0.0139, 0.25], ["Nb", "4c", 0, 0.2596, 0.25], ["Nb", "8f", 0, 0.1274, 0.5562], ["O", "4c", 0, 0.788, 0.25], ["O", "4c", 0, 0.9208, 0.25], ["O", "8f", 0, 0.0645, 0.0746], ["O", "8f", 0, 0.2039, 0.0919], ["O", "8f", 0, 0.3469, 0.0909]], "relaxed_in": "r²SCAN", "starting_structure": "a guess, made by putting other elements into another crystal's structure, and relaxing or resizing it with learned potentials"}, "ground_state": {"method": "r²SCAN", "program": "our DFT code", "energy_above_hull_meV_per_atom": 36, "magnetic_order": "none"}, "notes_on_the_results": {"notes": ["VASP then ran HSE06 on three of the defect's structures and on the perfect cell, with the atoms held. Those are the states that were stable in r²SCAN or might become so, with any other spin that lay lowest in PBEsol but that neither of the two could hold, and the hybrid hasn't tested any other charge. The valence-band top is the perfect cell's highest level, moved by r²SCAN's step from its k-point to the true top, and the gap of 4.1 eV is HSE06's by our DFT code.", "As the Fermi level rises through the gap, the defect's charge seems to go from +4 to +3, then +2, then +1, then 0. (+3/+2) lies 3.10 eV above the valence-band top and 1.05 eV below the conduction-band bottom. (+2/+1) isn't settled: at a charge of +1, a further electron may well be held like the one before it, but this method can't show by how much. (+1/0) isn't settled: at a charge of +1, a further electron may well be held like the one before it, but this method can't show by how much. It isn't known whether the defect can turn negative.", "At a charge of +4, it has 4 O at 1.84 to 2.19 Å, where Li had 3 O at 1.87 to 1.92 Å, and lies 1.4 Å off the site, and 3 O atoms have moved 0.8 to 0.9 Å off their sites. At a charge of +3, with one unpaired electron and 65% of the atoms' spin on one Nb, it has 4 O at 1.88 to 2.24 Å, where Li had 3 O at 1.87 to 1.92 Å, and lies 1.4 Å off the site, and 3 O atoms have moved 0.7 to 0.8 Å off their sites. At a charge of +2, with two unpaired electrons and 82% of the atoms' spin on one Nb, it has 3 O at 1.89 to 1.93 Å, where Li had 3 O at 1.87 to 1.92 Å.", "Where a closed shell's last filled and first empty orbitals lay close in energy and were at least partly localised, our DFT code relaxed it in r²SCAN both without spin and as a triplet. For the charge of +2, where they lay 0.41 eV apart, the triplet was then relaxed in VASP too, and there it lies 0.24 eV lower than the closed shell, and so takes its place. Our DFT code then ran HSE06 on both spins, each held at its own structure in r²SCAN. The higher spin's energy is VASP's for the closed shell plus our DFT code's difference, and its atoms' spins are our DFT code's, by Hirshfeld's partition. In HSE06 the triplet at +2 is 0.64 eV lower than the closed shell, and takes its place. No state with opposed spins and no net moment was sought.", "At a charge of +2, HSE06 leaves a force of 0.9 eV/Å, net of any in the perfect cell, on an atom, so that state might gain up to some tenths of an eV by relaxing.", "Each charge's spin was chosen at a k-point that splits degenerate levels, and in PBEsol unless another came close there or a triplet was run as above, so a higher one may be the true one. Only the nearest neighbours are listed, so longer bonds may be left out.", "The charge +3 is stable by only 0.11 eV, which is within this method's error, so it may not be stable at all. In such a compound of Nb, HSE06's gap may be too wide as well as too narrow, and the levels' depths err with it.", "At one or more charges, the potentials at the distant atoms, on which the correction for the supercell's size is aligned, disagree among themselves. So that correction is unusually uncertain there, and the values that it's likeliest to spoil aren't given.", "The remaining notes are on the crystal's structure and ground state.", "The crystal lies 36 meV per atom above another structure of this formula, a measured one (COD 9015591) in space group P2_1/c."]}, "run_times": {"this_property": ["Our DFT code, r²SCAN single point (24 atoms, 36 k-points): 11 s on 4 vCPUs (AMD EPYC).", "Our DFT code, HSE06 single point with band energies (24 atoms, 36 k-points, bands at 1 k-point): 84 s on 16 vCPUs (AMD EPYC).", "Our DFT code, r²SCAN single point with band energies (24 atoms, 80 k-points, bands at 4 k-points): 22 s on 4 vCPUs (AMD EPYC).", "Our DFT code, r²SCAN DFPT Γ-point phonons, permittivity and Born charges with their ground state (24 atoms, 36 k-points, further k-points of its own for the field's response): 49 s on 16 vCPUs (AMD EPYC).", "pydefect, finite-size charge corrections, 21 runs: 2 to 4 s each on 4 vCPUs, summing to 51 s.", "Our DFT code, r²SCAN relaxation of a supercell's atoms, to compare its spins, 2 runs (72 atoms, 1 k-point): 4.0 min (4 steps) and 20 min (spin-polarised, 16 steps) on 4 vCPUs (Intel Xeon).", "Our DFT code, HSE06 single point of a supercell, to compare its spins, 2 runs (72 atoms, 1 k-point): 2.2 min and 6.3 min (spin-polarised) on 4 vCPUs (Intel Xeon).", "Its runs, timed or not, include those on the perfect crystal, and the semilocal search for the defect's structures."]}}